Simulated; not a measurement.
{"film": "amorphous InGaZnO₄", "defect": "an oxygen vacancy", "method": "Plane-wave PAW DFT in VASP 6.6.1, with the potentials In_d, Ga_d_GW, Zn, O and H, at 450 eV, in a periodic amorphous cell of about 72 metal atoms, made self-consistent at the one k-point (¼, ¼, ¼). Each run begins with a rough one in PBEsol, which in a charged cell gives a BRMIX warning, as it starts from neutral atoms. Every run is a single point at a structure that r²SCAN relaxed in our DFT code, in a cell that a learned potential had quenched. A defect's structure is a minimum from a search about one site. It needn't be the lowest there, nor its charge the stable one. The cell has one defect for about 100 O, and a uniform background cancels any charge. Its O are matched to the perfect film's by the least movement, which also names any vacant site, and a distance from the defect is from the nearest of that site and its H. r²SCAN and LAK are meta-GGAs, and HSE06 is a screened hybrid. A shift is a core electron's binding energy, as XPS sees it, less its element's mean in the perfect cell. An initial-state shift has no hole, and is that of the depth of r²SCAN's 1s level, for the metals too. A shift with the hole comes from the cost in total energy of taking an electron from one atom's O 1s, In 3d, Ga 2p or Zn 2p shell and out of the cell, while the valence electrons relax, without spin, and the atoms and the other core electrons are held. That cost less the 1s level's depth is set against its mean over eight O, or two atoms of that metal, drawn at random from the perfect cell, and the difference is added to the initial-state shift. A defect's cell is aligned with the perfect one on the levels of the half of the atoms that lie furthest from the defect. The atoms described are any hydroxyl's O, the nearest metal to any H on metal and, where electrons are trapped, the nearby metal or pair of metals whose spheres gain most s electrons in r²SCAN. Beside an H, those must also match the metals that hold the electrons in our DFT code. If that leaves no O or no metal, the most changed one is added, which is that within 4 Å whose 1s level the defect moves most, up or down. In, Ga and Zn count as bonded to O within 2.65, 2.35 and 2.5 Å, and to H within 2.45, 2.2 and 2.25, and H to O within 1.3.", "film's_making": "The film is modelled by 8 cubic, periodic and stoichiometric cells of 168 atoms, with no surface and no hydrogen of their own. A learned potential cooled each from a melt, at 10 K/ps from 1,900 to 700 K, at no pressure. r²SCAN relaxed the cells to zero pressure, though a cube keeps a shear stress of about 1 GPa, and aged them: it put a vacancy (neutral, and +2) or a proton at each O, or a hydride beside each metal atom, relaxed, undid that and relaxed again, and kept any form that was over 0.04 eV lower with no O–O or metal–metal bond. A wider search can still find lower ones. A sputtered or ALD film isn't made so, and its structure may differ.", "known_errors": "An initial-state shift can have the wrong sign beside a defect: in our first 450 or so defects, r²SCAN's hole added 0.4 to 1.0 eV at a hydroxyl, and took 0.3 to 1.0 eV from a metal with trapped electrons, 0.2 ± 0.1 from a hydride's metal and 0.1 ± 0.2 from an O beside a vacancy. Beside a charged defect that was alone, with no free carriers, the shifts would be roughly 0.2 eV higher for each positive charge and lower for each negative one, which can be 100% of them, and that isn't added. The few drawn atoms leave the zero of the shifts with a hole unsure by about 0.04 eV, or 8% of a shift of 0.5 eV. In five defects' cells, a cutoff of 600 eV or four k-points moved r²SCAN's shifts by at most 0.01 eV, or 2% of their mean size. Between gases, such shifts were within about 5% of those of PySCF with all electrons, though each metal had only two or three gases. No larger cell was tried, and no second code has repeated a film.", "lab_check": "Against hydroxyls' measured O 1s shifts in eight crystalline hydroxides and oxyhydroxides, r²SCAN's were 14% (0.16 eV) off on average, mostly too small, which passes our bar of 25%. LAK's and HSE06's were 12% off. In amorphous InGaZnO₄, ZnGa₂O₄ and ZnAl₂O₄, seven separations of O 1s from a metal's line, less the same in that metal's own oxide, were 92% (0.23 eV) off in r²SCAN, which misses that bar, though the sources themselves scatter by 0.1 to 0.3 eV. The shifts of metal–metal bonds in GaSe and InSe had the right sign and were 33% too small, but are too few for a test. No shift at a vacancy or a hydride was checked.", "series": "XPS shifts: oxygen vacancies in amorphous InGaZnO₄", "cell": {"name": "cell 3, site 151", "atoms_with_no_defect": "In24 Ga24 Zn24 O96", "side_Å": 12.92, "film's_density_g/cm³": 5.84}, "charge": "+2", "metals_about_the_vacant_site_in_the_perfect_film": "In3Zn", "atoms_within_4_Å_of_the_defect_or_described_below,_by_their_numbers_in_this_cell,_xyz_in_Å": "the vacant site: 0.00 0.00 0.00; Zn 48: -1.62 0.53 0.20; In 8: 1.51 0.56 1.48; O 124: -0.72 1.91 -0.87; In 1: 1.45 -1.23 -1.24; O 116: 2.13 0.91 -0.57; O 80: -2.06 -1.36 0.21; O 162: -0.19 -0.72 -2.42; O 86: 0.15 -0.52 2.57; O 136: 2.15 -1.51 0.78; Ga 45: -1.08 -2.95 0.09; O 96: -1.91 1.75 1.83; O 101: 0.37 -3.10 -1.03; Ga 27: 1.69 2.38 -1.63; In 9: -0.95 1.17 -2.99; O 112: 1.14 2.57 2.05; In 20: 1.20 -2.39 2.59; O 131: -2.99 0.68 -2.13; Ga 38: -0.61 3.08 2.18; O 148: 0.91 1.86 -3.23; O 90: -0.42 -3.41 1.77; Ga 31: -1.14 3.76 -0.70", "about_this_form": ["The film doesn't go back once this defect is undone, so its changes include a lasting rearrangement."], "atoms": [{"line": "O 1s of atom 116", "is": "the most changed O within 4 Å", "neighbours_(and_how_many_O_each_metal_has)": "Ga at 1.87 Å (4 O), In at 2.16 Å (5 O), Zn at 2.26 Å (5 O), In at 2.34 Å (5 O)", "from_the_defect_Å": 2.39, "in_the_perfect_film": "Ga at 1.82 Å (4 O), Zn at 1.89 Å (3 O), In at 2.17 Å (6 O)", "moved_from_there_Å": 0.54, "initial-state_shift_in_r²SCAN_eV": 0.45, "of_which_the_change_from_the_perfect_film_eV": 0.52, "shift_with_the_hole_eV": {"r²SCAN": 0.22, "LAK": 0.24, "HSE06": 0.25}}, {"line": "Zn 2p of atom 48", "is": "the most changed metal within 4 Å", "neighbours": "O at 1.94, 1.97 and 2.06 Å; nearest metal Zn at 3.19 Å", "from_the_defect_Å": 1.72, "in_the_perfect_film": "O at 1.92, 1.97, 1.97 and 2.07 Å; nearest metal In at 3.05 Å", "moved_from_there_Å": 1.54, "initial-state_shift_in_r²SCAN_eV": 1.16, "of_which_the_change_from_the_perfect_film_eV": 0.7, "shift_with_the_hole_eV": {"r²SCAN": 1.12, "LAK": 1.21, "HSE06": 1.2}}], "other_atoms_within_4_Å": {"columns": "the atom (and its neighbours), its distance from the defect in Å, its initial-state shift in r²SCAN, and the change in that from the perfect film, in eV", "rows": ["In 8 (5 O, was 6 O) 2.19 0.07 0.22", "O 124 (InGaZn, was InGa2) 2.22 -0.03 -0.07", "In 1 (5 O) 2.27 0.28 -0.14", "O 80 (GaZn2) 2.48 0.47 0.10", "O 162 (In2Ga) 2.53 -0.34 0.04", "O 86 (In2Zn, was In2Zn2) 2.62 -0.05 -0.34", "O 136 (In3Zn) 2.75 0.08 -0.04", "Ga 45 (4 O) 3.14 0.09 0.15", "O 96 (GaZn3) 3.17 0.59 -0.41", "O 101 (InGaZn, was In2Ga) 3.29 -0.24 -0.14", "Ga 27 (4 O) 3.34 -0.01 0.40", "In 9 (6 O, was 5 O) 3.35 -0.54 -0.68", "O 112 (InGa2) 3.48 0.01 -0.16", "In 20 (5 O, was 6 O) 3.72 0.29 0.23", "O 131 (InGa2, was In2Ga2) 3.73 0.40 -0.21", "Ga 38 (4 O) 3.82 0.16 -0.22", "O 148 (In2Ga) 3.84 -0.54 -0.15", "O 90 (InGa2) 3.87 0.17 0.29", "Ga 31 (4 O) 4.00 -0.03 0.26"]}, "initial-state_shifts_in_r²SCAN_of_the_cell's_95_O": {"mean_change_from_the_perfect_film_of_the_12_within_4_Å_eV": -0.05, "greatest_eV": {"here": 0.98, "at_the_same_sites_in_the_perfect_film": 1.0}, "number_over_+0.8_eV": {"here": 2, "at_the_same_sites_in_the_perfect_film": 2}}, "rough_addition_to_the_shifts_beside_the_defect_if_it_were_alone,_with_no_background_or_free_carriers,_as_a_point_charge_in_the_film's_calculated_static_permittivity_eV": 0.4, "mean_seconds_for_one_hole_on_16_vCPUs,_with_the_last_two_starting_from_r²SCAN's_orbitals": {"the start in PBEsol": 274, "r²SCAN": 504, "LAK": 552, "HSE06": 2974}, "run_times": ["r²SCAN ground state, with core levels and field gradients, in VASP, 2 runs (167 to 168 atoms): 440 to 982 s each on 16 vCPUs (AMD EPYC, Intel Xeon).", "single points with a core hole in r²SCAN, then LAK, then HSE06, in VASP, 2 runs (167 atoms): 3,835 to 4,782 s each on 16 vCPUs (AMD EPYC).", "LAK ground state, with core levels and field gradients, in VASP (167 atoms): 746 s on 16 vCPUs (Intel Xeon).", "HSE06 ground state, with core levels and field gradients, in VASP (167 atoms): 4,036 s on 16 vCPUs (AMD EPYC)."]}